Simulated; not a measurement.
{"conductor": "Pt2Si (space group I4/mmm)", "space_group": "I4/mmm (139)", "shape": "a free-standing wire along [001]", "atoms_in_the_bare_cut's_repeat": "Pt4Si2", "nominal_diameter_nm_at_r²SCAN's_lattice": 0.45, "series": ["The wires of Pt2Si (space group I4/mmm) along [001]"], "about": "The ballistic conductance counts the channels that are open along the current, with the atoms at rest. It's the most that this perfect periodic structure could pass, with ideal contacts, and isn't a resistivity: a real line conducts far less once it's longer than a mean free path, and roughness can scatter its surface's states most.", "method": "Plane-wave PAW DFT in VASP, in r²SCAN, PBEsol, RPBE and PBEsol+SOC, at 450 eV, with the datasets Si and Pt, about 11 Å of vacuum and no dipole correction. The structure is r²SCAN's, and in PBEsol and RPBE it's scaled evenly to that method's own bulk volume, without being relaxed again. PBEsol+SOC adds spin–orbit coupling to PBEsol's converged potential, without further self-consistency. The self-consistent run, which gives the work function, has a Gaussian smearing of 0.06 eV, and k-points that span 60 Å or more. In its fixed potential we took the bands and their slopes at 47 k-points in r²SCAN, on a mesh that is 10 times as fine near the Fermi level. Our own script then continued each level linearly across its cell of that mesh, found the chemical potential at 300 K, and averaged the number of open channels over the electrons' energies. The bulk's values are calculated likewise, along the same direction. The nominal diameter and cross-section are those of a cylinder that holds the conductor's atoms at the bulk's mean volume for an atom. The excess energy is at 0 K, over as much of the bulk crystal as its atoms make. 1 fΩ m² is 10⁻¹⁵ Ω m², and one quantum is 77.5 µS.", "structure_found_by": "Of the round cuts of about this diameter through the crystal, we took the one that breaks the fewest bonds for its girth and keeps near the formula, by a count of bonds and not by DFT. It keeps r²SCAN's bulk lattice along its axis, in the shortest repeat. PBEsol relaxed all its atoms, both as cut and from a shaken start with no symmetry. The shaken one ended 0.048 eV lower, and r²SCAN then relaxed that. Longer repeats and other packings weren't searched, so it needn't be the lowest form, and a real wire might reconstruct or break up. r²SCAN's relaxation has 0.1 eV of smearing, and k-points that span 80 Å or more. With those it also tried a start with parallel moments and one with mixed signs. No moment of 0.1 μB stayed that lowers the cell by 3 meV, so the final runs start with no spin. r²SCAN was also searched again with its final run's settings, from parallel and mixed moments, and the lowest settled state is taken if it's over 3 meV lower, in that method alone and with no further relaxation.", "tests": "Our sums gave free electrons' exact conductance within 1% in one, two and three dimensions, but they can miscount at a node or a small gap, usually upwards, unless the mesh there is very fine. Several metals' bulk conductances are within about 1% of those that a second code, our DFT code, gave by another method, and CoSi's and CuAl2's within 3%. A finer mesh moved most tested bulks' by at most about 1%. In six wires, of Cu, Ru, Mo, NiAl, CoSi and NbAs, a cutoff of 600 eV, 5 Å more vacuum or denser k-points in the self-consistent run moved r²SCAN's conductance by at most 1.3%, its excess energy by 0.2% and its work function by 0.09 eV (2%). Two other settings matter more. ", "lab_check": "The conductance hasn't been checked against measurements. The work functions missed our check, on 24 clean faces of ten elements, in films of 1.5 nm or more, against Derry, Kern and Worth's recommended values (as arXiv:1902.07811 quotes them). On average r²SCAN's were 0.28 eV (5.9%) off, PBEsol's 0.20 eV (4.2%) and RPBE's 0.41 eV (8.7%), mostly too low, where our mark was 5%. Their changes between faces were 38 to 43% off, against a mark of 35%, though about 89% had the right sign.", "doubts": ["Some of these results are doubtful; see the notes after them."], "results": {"r²SCAN": {"ballistic_conductance_along": {"[001]": {"in_quanta_of_2e2_over_h": 0.493, "per_area_of_the_cross_section_per_fOhm_m2": 0.245, "the_bulk's_per_fOhm_m2": 0.993, "over_the_bulk's": 0.247, "quanta_with_the_chemical_potential_shifted_by_eV": {"-0.2": 0.998, "-0.1": 0.926, "+0.1": 3.03, "+0.2": 3.98}, "conductivity_over_the_bulk's_if_all_states_had_one_lifetime": 0.0713}}, "gap_eV": 0.09, "density_of_states_at_the_chemical_potential_per_eV_and_atom_of_the_conductor": 0.461, "the_bulk's_density_of_states": 0.236, "work_function_eV": 4.52, "excess_energy_eV_per_atom": 1.464, "excess_energy_per_nominal_surface_J_m2": 1.69}, "PBEsol": {"lengths_scaled_by": 0.9962, "ballistic_conductance_along": {"[001]": {"in_quanta_of_2e2_over_h": 0.396, "per_area_of_the_cross_section_per_fOhm_m2": 0.198, "the_bulk's_per_fOhm_m2": 1.0, "over_the_bulk's": 0.198, "quanta_with_the_chemical_potential_shifted_by_eV": {"-0.2": 0.999, "-0.1": 0.933, "+0.1": 2.75, "+0.2": 3.98}, "conductivity_over_the_bulk's_if_all_states_had_one_lifetime": 0.07}}, "gap_eV": 0.11, "density_of_states_at_the_chemical_potential_per_eV_and_atom_of_the_conductor": 0.299, "the_bulk's_density_of_states": 0.248, "work_function_eV": 4.68, "excess_energy_eV_per_atom": 1.579, "excess_energy_per_nominal_surface_J_m2": 1.83}, "RPBE": {"lengths_scaled_by": 1.0118, "ballistic_conductance_along": {"[001]": {"in_quanta_of_2e2_over_h": 0.662, "per_area_of_the_cross_section_per_fOhm_m2": 0.322, "the_bulk's_per_fOhm_m2": 0.97, "over_the_bulk's": 0.332, "quanta_with_the_chemical_potential_shifted_by_eV": {"-0.2": 0.999, "-0.1": 0.973, "+0.1": 2.79, "+0.2": 3.97}, "conductivity_over_the_bulk's_if_all_states_had_one_lifetime": 0.112}}, "gap_eV": 0.06, "density_of_states_at_the_chemical_potential_per_eV_and_atom_of_the_conductor": 0.512, "the_bulk's_density_of_states": 0.258, "work_function_eV": 4.49, "excess_energy_eV_per_atom": 1.095, "excess_energy_per_nominal_surface_J_m2": 1.23}, "PBEsol+SOC": {"lengths_scaled_by": 0.9962, "ballistic_conductance_along": {"[001]": {"in_quanta_of_2e2_over_h": 0.51, "per_area_of_the_cross_section_per_fOhm_m2": 0.256, "the_bulk's_per_fOhm_m2": 0.929, "over_the_bulk's": 0.275, "quanta_with_the_chemical_potential_shifted_by_eV": {"-0.2": 0.999, "-0.1": 0.946, "+0.1": 0.976, "+0.2": 1.5}, "conductivity_over_the_bulk's_if_all_states_had_one_lifetime": 0.0681}}, "gap_eV": 0.06, "density_of_states_at_the_chemical_potential_per_eV_and_atom_of_the_conductor": 0.568, "the_bulk's_density_of_states": 0.263}}, "agreement_on_the_conductance_per_area": {"[001]": {"range_across_methods_as_percent_of_their_mean": 48, "it_is": "below the bulk's in every method"}}, "inside_the_wire": {"about": "In r²SCAN. The shares of the conductance along [001] weigh each state by its projections on the atoms' spheres, which favour d orbitals.", "a_bond_joins_atoms_of_the_ideal_cut_within_A": 2.97, "percent_of_the_bulk's_bonds_lost": 58, "mean_change_in_a_bond's_length_percent": -2.5, "widest_distance_across_between_nuclei_A": 3.4, "percent_of_atoms_that_lost_a_bond": 100, "percent_of_the_conductance_on_those": 100}, "structure_in_r²SCAN": {"repeat_A": [[5.9613, 0.0, 0.0]], "currents'_directions": {"[001]": [1.0, 0.0, 0.0]}, "atoms_A": [["Si", 0.005, 3.488, 5.97], ["Pt", 4.423, 4.711, 7.08], ["Pt", 1.442, 2.196, 4.799], ["Pt", 1.549, 4.711, 7.08], ["Pt", 4.53, 2.196, 4.799], ["Si", 2.986, 3.418, 5.909]]}, "notes_on_the_results": {"doubts": ["An atom moved by 1.4 Å from the ideal cut, so this has partly rebuilt itself, and may no longer have the named faces or the crystal's packing.", "In r²SCAN, PBEsol, RPBE and PBEsol+SOC it has a gap, so only thermal carriers conduct, and their number is very unsure, as these functionals usually underestimate gaps. The work function is then counted from within that gap."]}, "run_times": ["r²SCAN relaxation of a bulk crystal, in VASP, 2 runs (3 atoms): 96 to 104 s each on 16 vCPUs (AMD EPYC, Intel Xeon).", "r²SCAN bands of a bulk crystal, in VASP (3 atoms): 668 s on 32 vCPUs (AMD EPYC).", "PBEsol relaxation of a bulk crystal, in VASP, 2 runs (3 atoms): 15 to 35 s each on 16 vCPUs (AMD EPYC).", "PBEsol bands of a bulk crystal, in VASP (3 atoms): 210 s on 32 vCPUs (AMD EPYC).", "RPBE relaxation of a bulk crystal, in VASP, 2 runs (3 atoms): 19 to 112 s each on 16 vCPUs (AMD EPYC, Intel Xeon).", "RPBE bands of a bulk crystal, in VASP (3 atoms): 232 s on 32 vCPUs (Intel Xeon).", "PBEsol bands with spin–orbit coupling of a bulk crystal, in VASP (3 atoms): 2,504 s on 32 vCPUs (AMD EPYC).", "PBEsol relaxation of a wire, in VASP, 2 runs (6 atoms): 106 to 126 s each on 16 vCPUs (Intel Xeon).", "r²SCAN relaxation of a wire, in VASP (6 atoms): 122 s on 16 vCPUs (AMD EPYC).", "r²SCAN single point of a wire, in VASP, 4 runs (6 atoms): 137 to 186 s each on 16 vCPUs (AMD EPYC).", "r²SCAN bands of a wire, in VASP (6 atoms): 460 s on 16 vCPUs (AMD EPYC).", "r²SCAN single point of a bulk crystal, in VASP (3 atoms): 71 s on 16 vCPUs (Intel Xeon).", "PBEsol bands of a wire, in VASP (6 atoms): 149 s on 16 vCPUs (Intel Xeon).", "PBEsol single point of a bulk crystal, in VASP (3 atoms): 35 s on 16 vCPUs (AMD EPYC).", "RPBE bands of a wire, in VASP (6 atoms): 317 s on 16 vCPUs (AMD EPYC).", "RPBE single point of a bulk crystal, in VASP (3 atoms): 47 s on 16 vCPUs (Intel Xeon).", "PBEsol bands with spin–orbit coupling of a wire, in VASP (6 atoms): 475 s on 16 vCPUs (Intel Xeon)."]}